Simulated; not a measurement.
{"formula": "LaP5", "space_group": "P2_1/m", "property": "surface energy and band edges", "of": {"face": "(0 0 1)", "termination": "La, with 2 P at 1.09 Å beneath it as cut"}, "method": {"name": "r²SCAN on a slab, with HSE06 for the band edges that are marked so", "program": "dft", "known_error": "In our tests on ten faces, ionisation energies were on average 0.4 eV off in HSE06 and 0.8 in r²SCAN, and up to 1.1 and 1.7 too low (MgO), and seven faces' affinities 0.3 and 0.4 eV off on average, and up to 0.9 and 1.2; the surface energy is untested."}, "notes": ["The cut breaks 14.8 La–P (3.14 to 3.15 Å) bonds per nm², for the two new faces together.", "The slab is bare and stoichiometric. A learned potential (PET-OMat) chose its cut and starting positions, from which r²SCAN relaxed it, with its middle held. A reconstruction may have been missed."], "caution": "Some of these results are doubtful; see the notes after them.", "structure": {"cell": {"a": 5.575, "b": 9.707, "c": 10.023, "beta": 104.26}, "sites": [["La", "2e", 0.1183, 0.25, 0.473], ["La", "2e", 0.1465, 0.25, 0.9951], ["P", "2e", 0.5623, 0.25, 0.344], ["P", "2e", 0.588, 0.25, 0.8557], ["P", "4f", 0.0848, 0.5337, 0.842], ["P", "4f", 0.1293, 0.5409, 0.361], ["P", "4f", 0.444, 0.5846, 0.8089], ["P", "4f", 0.4719, 0.5933, 0.3095]], "relaxed_in": "r²SCAN", "starting_structure": "a calculated one from the Materials Project", "slab": {"atoms": 72, "thickness_A": 29.1, "surface_cell": {"a": 5.58, "b": 9.71, "gamma": 90.0}}}, "values": {"surface_energy_J_per_m2": 0.58, "ionisation_energy_eV": 3.51, "electron_affinity_eV": 3.19, "ionisation_energy_hse06_eV": 3.7, "electron_affinity_hse06_eV": 3.1, "gap_at_face_eV": 0.31, "tensile_surface_stress_averaged_over_directions_N_per_m": -1.1, "outer_atoms_move_out_from_slab_middle_A": {"La": -0.99}}, "ground_state": {"method": "r²SCAN", "program": "dft", "energy_above_hull_meV_per_atom": 0, "magnetic_order": "none"}, "notes_on_the_results": {"notes": ["Relaxing moves La atoms by up to 1.1 Å, so the values are of a face that has rearranged, and may no longer end as it was cut.", "The surface stress isn't converged with thickness: a thinner slab gives -0.8 N/m.", "Another cut of this face gives 0.58 J/m².", "The remaining notes are on the crystal's structure and ground state.", "In r²SCAN, a gap as narrow as this crystal's is often half the real one, or less."]}, "run_times": {"this_property": ["The learned potential PET-OMat, first guess at the structure, which DFT may not use (24 atoms): 10 s on 4 vCPUs (AMD EPYC).", "The learned potential PET-OMat, screening and relaxations of candidate slabs, 3 runs (at most 128 atoms): from 79 s (1 face) to 9.2 min (14 faces) on 16 vCPUs (AMD EPYC), summing to 13 min.", "r²SCAN relaxation in a fixed cell, 11 runs (cell with vacuum): from 38 s (48 atoms, 12 k-points, 7 steps) to 98 s (48 atoms, 8 k-points, 14 steps) on 16 vCPUs (Intel Xeon), summing to 13 min.", "r²SCAN single point, 19 runs: from 10 s (48 atoms, 6 k-points, cell with vacuum) to 91 s (72 atoms, 18 k-points, cell with vacuum) on 16 vCPUs (Intel Xeon), summing to 9.8 min.", "r²SCAN single point with band energies, 6 runs: from 14 s (24 atoms, 45 k-points, bands at 1 k-point) to 2.9 min (72 atoms, 18 k-points, bands at 18 k-points, cell with vacuum) on 16 vCPUs (Intel Xeon), summing to 12 min.", "r²SCAN single point with band energies (24 atoms, 36 k-points, bands at 1 k-point): 22 s on 4 vCPUs (Intel Xeon).", "HSE06 single point with band energies (24 atoms, 36 k-points, bands at 1 k-point): 41 s on 32 vCPUs (Intel Xeon).", "HSE06 single point, 5 runs (48 atoms, 6 k-points, cell with vacuum): 93 s to 2.6 min each on 16 vCPUs (Intel Xeon), summing to 10 min.", "Together these used 16 vCPU-hours.", "These runs were for 6 cuts of its faces together."]}}